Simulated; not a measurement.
{"formula": "Ca2ThSi8O20", "space_group": "I422", "property": "point defect", "of": {"defect": "F on O's site", "site": ["O", "16k", 0.106, 0.2569, 0.9193]}, "method": {"name": "r²SCAN supercell at one k-point, searched from several starting structures in PBEsol, corrected for its size, and set against HSE06's band edges", "program": "VASP 6.6.1, with our DFT code for the band edges and the permittivity, and pydefect 0.10.1 for the correction"}, "notes": ["The remaining notes are on the crystal's structure and ground state.", "The gap in r²SCAN is typically 20 to 30% too narrow, by our tests."], "caution": "Some of these results are doubtful; see the notes after them.", "values": {"host_band_gap_eV": 6.79, "stable_charges": [1, -1], "transition_levels": [{"charges": "+1/-1", "above_valence_band_eV": 5.18, "below_conduction_band_eV": 1.61}], "formation_energy_with_fermi_level_at_valence_band_top_eV": {"+1": -3.17, "0": 2.4, "-1": 7.19}, "formation_energy_with_fermi_level_in_mid_gap_eV": 0.22, "growth_for_these_energies": {"favours_the_defect": "most", "chemical_potentials_from_elements_at_0_K_eV": {"F": -4.96, "O": -4.53}, "in_equilibrium_with": ["elemental Si", "solid SiO₂ from the Materials Project", "solid ThSiO₄ from the Materials Project", "solid CaF₂ from the Materials Project"]}, "capture_of_a_carrier": {"charge_before": -1, "captures": "hole", "zero_phonon_line_eV": 4.78, "relaxation_energy_eV": 1.59, "mean_phonon_energy_meV": 74, "huang_rhys_factor": null, "classical_barrier_to_nonradiative_capture_eV": 1.6, "emission_peak_if_radiative_eV": 3.19, "emission_width_at_300_K_eV": 0.86}}, "structure": {"cell": {"a": 7.478, "c": 15.041}, "sites": [["Ca", "4c", 0, 0.5, 0], ["Th", "2a", 0, 0, 0], ["Si", "16k", 0.1674, 0.2479, 0.6474], ["O", "8j", 0.2037, 0.7037, 0.25], ["O", "16k", 0.0485, 0.2463, 0.3733], ["O", "16k", 0.106, 0.2569, 0.9193]], "relaxed_in": "r²SCAN", "starting_structure": "a measured one from the Crystallography Open Database"}, "ground_state": {"method": "r²SCAN", "program": "our DFT code", "energy_above_hull_meV_per_atom": 0, "magnetic_order": "none"}, "notes_on_the_results": {"notes": ["Charges from +1 to −1 were calculated, in a supercell of 124 atoms whose images lie 10.6 Å apart. There, at one mean-value k-point, away from Γ, VASP relaxed 13 defect structures with PBEsol, and then, with r²SCAN, the best at each charge that the defect held. A relaxation stops, often at its first step in the second functional, once it is predicted to gain under 4 meV more in the first or 8 meV in the second, and that gain is counted. One that runs out of steps may have up to 50 meV left. The size correction (after Kumagai and Oba) uses a static permittivity of 6.1 to 7.1 by axis. Of three sites it is on the one that is lowest at a charge of +1, by 1.29 and 1.31 eV in PBEsol. Its other charges were started only there, and on another site its levels may differ.", "Aligned by the mean electrostatic potential, HSE06's valence-band top lies 0.83 eV below r²SCAN's, and its conduction-band bottom 0.35 eV above r²SCAN's, whose gap is 5.60 eV with the supercell's settings. These values leave out spin–orbit coupling, which hardly changes the ground state's gap. Unless it is said below, a deep level stays put while those edges move, so its depth changes by that edge's shift.", "The level (+1/−1) takes more than one electron at once (negative U), and there the charge 0 lies 0.40 eV higher.", "At a charge of +1, it has 1 Si at 1.64 Å and 1 Ca at 2.47 Å, where O had 1 Si at 1.59 Å, 1 Ca at 2.33 Å and 1 Th at 2.41 Å (of which 1 Th is now 2.68 Å away). At a charge of −1, it has 1 Ca at 2.19 Å and 1 Th at 2.27 Å, where O had 1 Si at 1.59 Å, 1 Ca at 2.33 Å and 1 Th at 2.41 Å (of which 1 Si is now 3.09 Å away), and one Si atom has moved 1.3 Å away from the defect's site.", "At a charge of −1 the defect can capture a hole from the valence-band top, which frees 4.78 eV. The atoms then move, by 6.4 amu^½ Å in mass-weighted distance, and give 1.59 eV to phonons, so the emission peaks at 3.19 eV. Of that relaxation, 0.32 eV is the correction for the cell's size, mostly for the ions' polarisation beyond it. The motion and its forces are only those within the cell. By the forces that set off that motion, the phonons' mean energy is 74 meV, and so the Huang–Rhys factor is 21. That makes the band 0.81 eV wide at half its height in the cold, and 0.86 eV at 300 K. The two states' parabolas cross 1.6 eV up, which is the classical barrier to capture without light. Any error in HSE06's gap passes into these energies. This capture is at the level (0/−1), 4.78 eV above the valence-band top and 2.01 eV below the conduction-band bottom. That isn't among the levels above, since the state at a charge of 0 misses being stable by 0.40 eV where it comes nearest. In that state, with one unpaired electron and 43% of the atoms' spin on one Si, it has 1 Si at 1.80 Å, 1 Ca at 2.38 Å and 1 Th at 2.65 Å, where O had 1 Si at 1.59 Å, 1 Ca at 2.33 Å and 1 Th at 2.41 Å, and lies 0.3 Å off the site. Stiff modes rule the phonons' mean energy, and far softer ones the atoms' motion, so that Huang–Rhys factor can't be trusted. The hole is taken from its band's edge, though by this method it first traps itself in this crystal, by 1.07 eV, which would lower the zero-phonon line by as much. In our tests in GaN, this method's emission peaks were 0.15 to 0.9 eV too low.", "F₂ and O₂ are taken as no richer than at 1000 K and 1 bar, and all else is at 0 K. With the Fermi level less than 3.17 eV above the valence-band top its energy is below zero, so it would form until it had pushed the Fermi level back.", "Only the nearest neighbours are listed, so longer bonds may be left out. HSE06 often makes so wide a gap too narrow, by a few tenths of an eV or, in the widest, by over 2 eV, so levels may lie further from one edge or both than is given, and one just inside the true gap may be missed. The edges' error also passes into the formation energies of charged states, and of those with a shallow or localised carrier."], "on_the_method": {"known_error": "Twenty donors' levels were 0.15 eV from measured ones on average, but the seven deeper than 0.1 eV were 0.4 off and the worst 1.4; formation energies were 0.5 eV off for Schottky and Frenkel pairs, nearly all in halides, and a like calculation of neutral oxygen vacancies was 0.8 eV off."}}, "run_times": {"this_property": ["Our DFT code, r²SCAN single point (31 atoms, 3×3×3 k-mesh): 19 s on 4 vCPUs (AMD EPYC).", "Our DFT code, HSE06 single point (31 atoms, 16 k-points): 49 s on 16 vCPUs (AMD EPYC).", "Our DFT code, r²SCAN single point with band energies (31 atoms, 75 k-points, bands at 4 k-points): 32 s on 4 vCPUs (AMD EPYC).", "Our DFT code, r²SCAN DFPT Γ-point phonons, permittivity and Born charges with their ground state (31 atoms, 3×3×3 k-mesh, further k-points of its own for the field's response): 73 s on 16 vCPUs (AMD EPYC).", "pydefect, finite-size charge corrections, 13 runs: 2 to 4 s each on 4 vCPUs (AMD EPYC), summing to 33 s.", "Its runs, timed or not, include those on the perfect crystal, and any on an element, but not those behind its hull of competing phases."]}}